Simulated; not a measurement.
{"fragment": "Ni(CO)3", "formula": "NiC3O3", "face": "NiSi(111)", "about": "Part of a network of reactions for the thermal atomic layer deposition of NiSi on itself. The slab was cut from the crystal at rev-vdW-DF2's lattice (a = 5.156, b = 3.364, c = 5.600 Å), and is 8.2 Å thick, with its lowest 57% of atoms held and Ni and Si outermost. In rev-vdW-DF2 it had the lowest surface energy, by only 1 to 3%, of 39 endings of 9 low-index faces that aren't polar, each in its smallest cell, at chemical potentials midway between those of the film's equilibria with its two neighbouring solids. In rev-vdW-DF2's tests of this slab with Cl, CO and an adatom, a finer k-mesh than the energies' moved an energy of adsorption by up to 0.01 eV (0.8%), a wider cell (where the site was the same) by 0.009 eV (0.7%), and more held layers by 0.03 eV (2.3%), where the percentages are of those energies' mean size.", "method": "Plane-wave PAW DFT. rev-vdW-DF2 made the structures and vibrations, from starts that learned potentials proposed, and r²SCAN+rVV10, optB88-vdW and RPBE are single points on those structures. optB88-vdW is close kin to rev-vdW-DF2, so their agreement shows little, and RPBE has no dispersion, so it binds large fragments too weakly. A star marks what is adsorbed. Each fragment is alone in its cell on a clean face, where a film that grows is crowded and rough. Energies are electronic, with no zero-point energy unless they say so. The slab is Ni42Si48, with its lowest 51 atoms held, in a cell of 1.16 nm² by 25 Å, with a dipole correction. Its k-mesh is 2×2 shifted for structures and 3×3 shifted for energies, which are extrapolated from a Gaussian smearing of 0.2 eV. Each energy had a search for lower electronic states. rev-vdW-DF2's also tested for a magnet, and the other methods have spin only where it found one. Free molecules and solids were relaxed in rev-vdW-DF2 too, in cells and meshes of their own, and each method has one cutoff for them and the slab. Atoms count as bonded within 1.22 times the sum of their covalent radii plus 0.1 Å, and hollows of different stacking aren't told apart. Wavenumbers are with the slab held still, so by the reduced mass the stretch of a bond to one of its atoms is too low, by up to about half where that atom is much the lighter.", "search": "The learned potential PET-MAD relaxed 112 starts, which were made by docking it at random sites. It then tried 96 changes to the lowest. Another learned potential relaxed 144 more starts. DFT relaxed 6 of the proposed structures. Its state came from none of those searches' starts, but from a second search or a saddle's descent.", "known_errors": ["Against 9 binding energies of H, O and small molecules on Ru, Rh and Ir, derived from measurements, the mean absolute error was 0.33 eV (29% of the mean size) in rev-vdW-DF2, 0.49 (43%) in r²SCAN+rVV10, 0.33 (29%) in optB88-vdW and 0.29 (25%) in RPBE. In rev-vdW-DF2, all of them were too strong. RPBE's error is mostly that of NH₃ and two alkanes, which it binds too weakly or not at all. In rev-vdW-DF2, 7 differences between them of over 0.2 eV (0.61 on average) were 25% off, and 100% had the right sign. So rev-vdW-DF2 missed our pass mark (0.2 eV and 25%, with differences under 50% off and 85% right in sign). Trends between faces are barely tested. No measured case had a halogen, a precursor or a large ligand, or was on Mo or a compound.", "In all 26 whole reactions that were checked against tabulated enthalpies (of metal halides, carbonyls and RuO₄), all four methods put the way from the gaseous precursor to the film too far uphill, by a mean 1.6 to 1.9 eV a molecule (47% to 57% of the mean size). Their spread doesn't show this error, and how it's shared among the steps is unknown.", "A random 75 early fragments were searched again, about three times as hard and from another seed. In rev-vdW-DF2 that found a state over 0.1 eV lower (3% of a mean formation energy) in 6 of them, by at most 0.8 eV. The larger ones among them had had about 50 to 65 starts on PET-MAD, where later ones have 112."], "first_starts_that_became_something_else_on_PET-MAD": {"Ni(CO)2* + CO*": 12}, "formation_energy_eV": {"reaction": "Ni(solid) + 3 CH4(g) + 3 H2O(g) → Ni(CO)3* + 9 H2(g)", "rev-vdW-DF2": 4.58, "r²SCAN+rVV10": 5.21, "optB88-vdW": 4.38, "RPBE": 5.65, "range": "1.27 eV, 26% of their mean size (0.83 eV without RPBE)", "signs": "agree"}, "in_rev-vdW-DF2": {"bonded": "Ni to 1 Ni and 3 Si; C to 1 Si; C to 1 Ni", "bonds_to_the_slab_Å": {"Ni1–Si(s)": [2.35, 2.38, 2.79], "Ni1–Ni(s)": [2.52], "C4–Si(s)": [2.01], "C6–Ni(s)": [1.85]}, "own_bonds_Å": {"Ni1–C2": 1.81, "C2–O3": 1.15, "Ni1–C4": 1.95, "C4–O5": 1.18, "Ni1–C6": 2.1, "C6–O7": 1.17}, "bader_charge_e": -0.8, "bader_charges_e": {"Ni1": 0.19, "C2": 0.97, "O3": -1.09, "C4": 0.44, "O5": -1.05, "C6": 0.83, "O7": -1.08}, "work_function_eV": {"clean": 4.92, "with_it": 5.26}, "d_band_centre_of_the_bonded_atoms_when_clean_eV": -2.02, "largest_move_of_a_slab_atom_Å": 0.23, "poses_and_their_eV_above_it_on_the_structures_mesh": [["Ni to 1 Ni and 3 Si; C to 1 Si; C to 1 Ni", 0.0], ["Ni to 1 Ni and 3 Si; C to 1 Ni and 3 Si; O to 1 Si; C to 1 Ni", 0.09], ["Ni to 1 Ni and 3 Si; C to 1 Ni and 3 Si; O to 1 Si", 0.09], ["Ni to 1 Ni and 3 Si; C to 1 Ni", 0.17], ["Ni to 1 Ni and 2 Si; C to 1 Ni", 0.18]], "structure_Å": "Ni1 0.00 0.00 0.95; C2 0.32 1.32 2.14; O3 0.49 2.13 2.94; C4 1.37 -1.14 1.73; O5 1.57 -1.56 2.81; C6 -1.92 -0.27 1.74; O7 -2.18 -0.52 2.85; Si(s) -0.45 1.66 -0.66; Si(s) -0.71 -1.91 -0.29; Ni(s) -2.32 -0.01 -0.05; Si(s) 2.42 -1.02 0.01"}, "doubts": ["Some of these results are doubtful; see the notes after them."], "notes_on_the_results": {"doubts": ["In DFT 1 of its 6 starts didn't stay whole, and the lowest of those became Ni(CO)2* + CO*, so this minimum may be a high and short-lived one, whose energy is no guide to how strongly the face binds it."]}, "run_times": ["a search for a fragment's poses with the learned potential PET-MAD (97 atoms): 1,119 s on 16 vCPUs (AMD EPYC).", "relaxations with a learned potential, and not DFT (97 atoms): 39 s on one shared H100.", "rev-vdW-DF2 relaxation of a slab, 7 runs (90 to 97 atoms): 40 to 398 s each on 16 vCPUs (AMD EPYC).", "rev-vdW-DF2 single point on a slab, with a search for lower electronic states, 4 runs (90 to 97 atoms): 27 to 421 s each on 16 vCPUs (AMD EPYC).", "r²SCAN+rVV10 single point on a slab, with a search for lower electronic states, 2 runs (90 to 97 atoms): 126 to 212 s each on 16 vCPUs (AMD EPYC).", "optB88-vdW single point on a slab, with a search for lower electronic states, 2 runs (90 to 97 atoms): 44 to 87 s each on 16 vCPUs (AMD EPYC).", "RPBE single point on a slab, with a search for lower electronic states, 2 runs (90 to 97 atoms): 29 to 61 s each on 16 vCPUs (AMD EPYC).", "rev-vdW-DF2 force constants of an adsorbate by finite differences in the DFT code, 2 runs (97 atoms): 386 to 486 s each on 16 vCPUs (AMD EPYC)."]}